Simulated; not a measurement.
{"material": "amorphous Al₆₄Si₂₄Zr₁₂ oxide", "family": "amorphous high-κ oxides", "design": {"base": "Al", "second": "Zr", "second_percent": 12, "third": "Si", "third_percent": 24, "fourth": null, "fourth_percent": 0, "nitrogen": 0}, "nominal_atomic_percent": {"Al": 23.88, "O": 62.69, "Si": 8.96, "Zr": 4.48}, "method": "One cell of this glass, which learned potentials quenched from the melt and DFT then relaxed. One cell's values scatter about the glass's. Springs kept the hot anions from pairing. So fast a quench leaves more disorder than a real glass has, and the composition may really crystallise or unmix. VASP then calculated the cells in r²SCAN+rVV10 at one k-point, without spin. A cell counts as relaxed if no force is over 0.15 eV/Å. A learned potential proposes how the ions follow a strain or a field, and directions in which it slides are pinned. That can leave one cell's modulus a fifth too high. The moduli are Voigt's averages, an upper bound. Neighbours are counted within 1.32 times the cation's usual distance to its three nearest anions, and their means are over the cations. The mean bond length averages each kind of bond's median. The formation energy is from the elements' crystals and molecules, whose runs had their own cutoff and k-meshes, with no correction. The electrons' responses are plain r²SCAN's. The spectrum is of independent electrons on a finer mesh, with the empty bands raised by HSE06's shift. Tauc's line is fitted where α is 30,000 to 200,000 per cm, and no gap is given where it ends well below the cells' lowest transitions. The index is at 633 nm, from ε∞ in a finite field, with that spectrum's dispersion.", "check_against_measurements": {"summary": "Against measurements on dense films and bulk glasses of oxides and oxynitrides, this method's mean error, and its root-mean-square error in a change, were: density 1% low and 5% (45 cases); Young's modulus 18% low and 21% (29 cases); index 1% high and 3% (34 cases); dielectric constant κ 3% low and 37% (76 cases); Tauc gap 13% low and 23% (31 cases, and 1 with no value). Over amorphous materials of all sorts, they were 1% high and 2% for 50 bond lengths, and 1% high and 13% for 53 coordination numbers. No formation energy or thermal conductivity was compared.", "properties": {"density": {"bar": "met", "least_change_taken_as_resolved": "12%"}, "Young's modulus": {"bar": "missed, with an error in a change of 21% (23% among films), against a bar of 11% and 64% for predicting no change", "least_change_taken_as_resolved": "26%"}, "refractive index": {"bar": "missed, with an error in a change of 4.1% among films, against a bar of 3.5% and 19% for predicting no change", "least_change_taken_as_resolved": "7%"}, "dielectric constant κ": {"bar": "missed, with an error in a change of 37% (45% among films), against a bar of 15% and 90% for predicting no change", "least_change_taken_as_resolved": "57%"}, "Tauc gap": {"bar": "missed, with an error in a change of 23%, against a bar of 9% and 39% for predicting no change", "least_change_taken_as_resolved": "26%"}, "mean bond length": {"bar": "missed, with an error in a change of 2.7% among films, against a bar of 2% and 22% for predicting no change", "least_change_taken_as_resolved": "4%"}, "mean coordination number": {"bar": "missed, with an error in a change of 13% (15% among films), against a bar of 10% and 69% for predicting no change", "least_change_taken_as_resolved": "17%"}}}, "atoms_in_the_cell": {"Al": 24, "O": 62, "Si": 9, "Zr": 4}, "density_g_per_cm3": 3.302, "youngs_modulus_gpa": 136.83, "mean_coordination": 4.649, "mean_bond_length_angstrom": 1.823, "formation_energy_ev_per_atom": -3.188, "bulk_modulus_gpa": 106.364, "shear_modulus_gpa": 53.217, "failures": [], "structure_from_the_learned_potential": {"cubic_cell_side_angstrom": 10.428, "positions_angstrom": {"Al": [[2.865, 3.551, 9.322], [2.671, 0.568, 9.306], [3.157, 6.037, 5.242], [10.337, 8.245, 6.79], [6.711, 9.812, 4.078], [3.989, 0.151, 3.951], [8.225, 0.26, 6.988], [7.412, 8.705, 8.419], [4.764, 9.991, 7.293], [3.452, 5.234, 2.066], [1.632, 8.663, 4.316], [6.08, 3.801, 2.588], [2.078, 0.172, 6.158], [0.162, 6.478, 2.351], [2.093, 8.872, 1.248], [2.633, 8.404, 8.499], [4.498, 7.771, 2.673], [0.272, 7.415, 9.753], [0.734, 3.984, 2.684], [7.347, 6.518, 1.63], [1.35, 1.115, 2.972], [5.212, 6.769, 7.604], [5.756, 5.533, 4.575], [3.248, 2.346, 1.517]], "O": [[7.118, 2.757, 1.785], [4.365, 8.32, 7.795], [0.887, 7.93, 8.18], [0.716, 9.408, 5.814], [4.34, 3.67, 2.155], [2.802, 9.385, 10.142], [4.397, 0.915, 8.391], [6.143, 0.296, 0.564], [6.327, 2.593, 9.124], [0.98, 7.479, 0.967], [6.083, 7.89, 1.645], [2.428, 10.033, 7.798], [4.233, 6.13, 3.662], [4.781, 5.997, 6.076], [9.694, 6.058, 9.489], [8.901, 7.292, 1.922], [0.254, 8.083, 3.384], [3.141, 2.039, 10.226], [2.853, 8.434, 2.764], [10.172, 4.817, 1.313], [3.956, 10.358, 5.796], [1.128, 2.807, 4.166], [5.814, 2.236, 6.585], [0.795, 0.948, 9.313], [6.948, 7.269, 7.442], [3.654, 2.469, 4.92], [6.562, 5.502, 2.881], [1.046, 10.196, 1.753], [1.728, 1.939, 6.549], [7.129, 8.274, 4.944], [5.09, 9.182, 3.596], [7.305, 5.73, 5.437], [7.643, 5.282, 0.465], [1.498, 2.603, 1.834], [3.392, 0.948, 2.47], [10.002, 0.694, 3.575], [9.824, 4.099, 6.838], [9.35, 6.947, 6.028], [9.531, 1.379, 6.393], [7.37, 8.644, 10.127], [1.277, 3.711, 8.787], [2.129, 0.053, 4.283], [5.645, 1.073, 4.143], [8.632, 2.867, 4.437], [9.054, 3.368, 9.748], [10.146, 5.232, 3.683], [1.851, 5.375, 2.631], [9.965, 9.071, 10.156], [6.575, 10.024, 7.515], [4.05, 3.525, 8.064], [2.334, 7.489, 5.382], [5.177, 6.077, 9.188], [7.897, 0.296, 5.114], [5.836, 3.718, 4.4], [2.684, 6.834, 9.285], [7.602, 9.701, 2.444], [9.148, 0.717, 0.775], [4.023, 6.7, 1.197], [3.273, 4.7, 0.158], [2.327, 4.586, 5.668], [8.735, 0.839, 8.748], [8.858, 9.047, 7.422]], "Si": [[9.868, 0.225, 9.824], [3.863, 6.145, 10.078], [7.753, 7.241, 5.961], [9.125, 1.369, 4.772], [5.259, 2.34, 5.077], [9.148, 4.876, 0.017], [2.182, 3.025, 5.408], [6.714, 9.316, 1.035], [5.14, 2.362, 8.094]], "Zr": [[7.469, 1.88, 0.13], [9.085, 4.672, 5.194], [9.65, 9.297, 2.07], [10.284, 2.681, 8.112]]}}, "structure_relaxed_by_dft": {"cubic_cell_side_angstrom": 10.431, "positions_angstrom": {"Al": [[2.863, 3.557, 9.328], [2.675, 0.564, 9.308], [3.163, 6.049, 5.25], [10.343, 8.248, 6.791], [6.712, 9.817, 4.076], [3.989, 0.148, 3.953], [8.231, 0.257, 6.988], [7.416, 8.708, 8.419], [4.77, 9.994, 7.293], [3.451, 5.24, 2.074], [1.631, 8.667, 4.318], [6.08, 3.803, 2.592], [2.078, 0.17, 6.162], [0.165, 6.479, 2.35], [2.094, 8.862, 1.248], [2.634, 8.403, 8.497], [4.501, 7.777, 2.672], [0.261, 7.416, 9.753], [0.729, 3.987, 2.686], [7.348, 6.519, 1.635], [1.358, 1.107, 2.967], [5.218, 6.77, 7.615], [5.76, 5.541, 4.58], [3.246, 2.352, 1.517]], "O": [[7.117, 2.752, 1.793], [4.373, 8.326, 7.802], [0.887, 7.934, 8.185], [0.713, 9.417, 5.816], [4.339, 3.674, 2.157], [2.798, 9.381, 10.145], [4.398, 0.918, 8.392], [6.133, 0.299, 0.569], [6.334, 2.6, 9.131], [0.98, 7.473, 0.961], [6.087, 7.888, 1.642], [2.437, 10.033, 7.798], [4.23, 6.137, 3.668], [4.785, 6.006, 6.082], [9.695, 6.052, 9.486], [8.903, 7.298, 1.912], [0.259, 8.083, 3.382], [3.135, 2.039, 10.229], [2.853, 8.439, 2.767], [10.172, 4.812, 1.313], [3.958, 10.364, 5.797], [1.118, 2.824, 4.177], [5.818, 2.239, 6.587], [0.805, 0.939, 9.313], [6.949, 7.279, 7.438], [3.648, 2.468, 4.925], [6.562, 5.507, 2.887], [1.049, 10.19, 1.752], [1.725, 1.941, 6.557], [7.126, 8.271, 4.933], [5.093, 9.189, 3.588], [7.306, 5.728, 5.44], [7.643, 5.281, 0.47], [1.497, 2.601, 1.841], [3.387, 0.96, 2.482], [10.01, 0.692, 3.568], [9.837, 4.085, 6.826], [9.355, 6.958, 6.03], [9.534, 1.376, 6.389], [7.382, 8.663, 10.129], [1.274, 3.714, 8.798], [2.129, 0.051, 4.284], [5.65, 1.074, 4.147], [8.618, 2.86, 4.429], [9.054, 3.362, 9.749], [10.14, 5.239, 3.683], [1.845, 5.384, 2.628], [9.968, 9.068, 10.158], [6.578, 10.028, 7.518], [4.05, 3.53, 8.072], [2.343, 7.506, 5.391], [5.197, 6.082, 9.202], [7.901, 0.284, 5.116], [5.825, 3.726, 4.401], [2.699, 6.828, 9.274], [7.602, 9.708, 2.444], [9.153, 0.716, 0.773], [4.024, 6.704, 1.202], [3.275, 4.704, 0.163], [2.341, 4.598, 5.684], [8.741, 0.841, 8.747], [8.868, 9.052, 7.431]], "Si": [[9.874, 0.22, 9.822], [3.873, 6.147, 10.085], [7.754, 7.242, 5.958], [9.125, 1.363, 4.768], [5.255, 2.343, 5.078], [9.148, 4.87, 0.015], [2.178, 3.035, 5.418], [6.714, 9.32, 1.036], [5.146, 2.366, 8.098]], "Zr": [[7.479, 1.881, 0.136], [9.08, 4.661, 5.188], [9.652, 9.298, 2.07], [10.291, 2.677, 8.109]]}}, "run_times": ["melt and quench on the learned potential PET-MAD-S 1.6 (with VASP's single points, to correct its pressure), 6 runs (99 to 102 atoms): 3,832 to 7,801 s each on 4 vCPUs (AMD EPYC, Intel Xeon).", "r²SCAN+rVV10 relaxation in VASP, 6 runs (99 to 102 atoms): 264 to 394 s each on 16 vCPUs (AMD EPYC, Intel Xeon).", "r²SCAN response to a field in VASP, 4 runs (99 to 102 atoms): 1,006 to 1,600 s each on 16 vCPUs (AMD EPYC, Intel Xeon).", "r²SCAN+rVV10 force constants in VASP, 4 runs (99 to 102 atoms): 396 to 691 s each on 16 vCPUs (AMD EPYC, Intel Xeon).", "r²SCAN+rVV10 elastic constants in VASP, 6 runs (99 to 102 atoms): 562 to 1,299 s each on 16 vCPUs (AMD EPYC, Intel Xeon).", "HSE06 levels in VASP, 4 runs (99 to 102 atoms): 119 to 196 s each on 16 vCPUs (AMD EPYC).", "r²SCAN optical spectrum in VASP, 4 runs (99 to 102 atoms): 531 to 594 s each on 16 vCPUs (AMD EPYC, Intel Xeon)."]}